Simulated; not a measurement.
{"formula": "AgGaTeS", "space_group": "Cc", "property": "Raman spectrum", "method": {"name": "harmonic modes at Γ, from force constants by displacements in r²SCAN+rVV10, and Born charges and Raman tensors by perturbation theory in r²SCAN, with Placzek's formula for a powder's areas at 532 nm and 300 K, off resonance", "program": "The DFT code, with our own scripts for the modes, their symmetries and their areas", "known_error": "In our tests on 40 insulators, half of 110 measured Raman lines were met within 1.4%, and nine in ten within 7%; the line of largest area was the one that is measured strongest in 8 of 10 crystals (whose spectra we took from memory), and no efficiency was set against a measured one."}, "notes": ["Strongest means of largest area. Widths aren't calculated, and a narrow line may stand taller.", "Only a few kinds of bond are examined in naming a mode's motion, so it may also stretch others.", "The values leave out spin–orbit coupling.", "The remaining notes are on the crystal's structure and ground state.", "r²SCAN+rVV10 puts Cu's and Ag's filled d levels too high, so such a compound's gap is typically 0.6 to 1.1 eV too narrow, and can close."], "caution": "Some of these results are doubtful; see the notes after them.", "structure": {"cell": {"a": 8.519, "b": 8.545, "c": 6.87, "beta": 125.84}, "sites": [["Ag", "4a", 0, 0.152, 0], ["Ga", "4a", 0.0377, 0.3894, 0.5004], ["Te", "4a", 0.1611, 0.1314, 0.7473], ["S", "4a", 0.1377, 0.3969, 0.253]], "relaxed_in": "r²SCAN+rVV10", "starting_structure": "a calculated one, made by putting other elements into a structure from the Materials Project or the Crystallography Open Database and relaxing it with the learned potential PET-OMat"}, "values": {"lines_allowed_by_symmetry": 21, "strongest_line_cm-1": 184, "strongest_line_percent_of_area": 50, "strongest_line_efficiency_1e-9_per_cm_per_sr": 5700, "total_efficiency_1e-9_per_cm_per_sr": 11000, "lines": [{"frequency_cm-1": 30, "symmetry": "A″", "area_percent_of_strongest": null, "kinetic_energy_and_motion": "Ag 64%, Te 26%"}, {"frequency_cm-1": 33, "symmetry": "A′", "area_percent_of_strongest": null, "kinetic_energy_and_motion": "Ag 67%, Te 19%"}, {"frequency_cm-1": 57, "symmetry": "A″", "area_percent_of_strongest": 3, "kinetic_energy_and_motion": "Ag 79%"}, {"frequency_cm-1": 60, "symmetry": "A′", "area_percent_of_strongest": 7, "kinetic_energy_and_motion": "Ag 55%, Ga 23%, Te 18%"}, {"frequency_cm-1": 81, "symmetry": "A″", "area_percent_of_strongest": 2, "kinetic_energy_and_motion": "Ag 37%, Ga 30%, Te 30%"}, {"frequency_cm-1": 82, "symmetry": "A′", "area_percent_of_strongest": 1, "kinetic_energy_and_motion": "Ga 47%, Ag 29%"}, {"frequency_cm-1": 115, "symmetry": "A″", "area_percent_of_strongest": 2, "kinetic_energy_and_motion": "Te 46%, Ag 37%, Ga 17%"}, {"frequency_cm-1": 121, "symmetry": "A′", "area_percent_of_strongest": 11, "kinetic_energy_and_motion": "Te 41%, Ag 40%, Ga 18%"}, {"frequency_cm-1": 127, "symmetry": "A′", "area_percent_of_strongest": 5, "kinetic_energy_and_motion": "Te 60%, Ag 31%"}, {"frequency_cm-1": 135, "symmetry": "A″", "area_percent_of_strongest": 10, "kinetic_energy_and_motion": "Te 68%, Ag 31%"}, {"frequency_cm-1": 171, "symmetry": "A″", "area_percent_of_strongest": 3, "kinetic_energy_and_motion": "Ga 61%, Ag 17%, S 17%"}, {"frequency_cm-1": 184, "symmetry": "A′", "area_percent_of_strongest": 100, "kinetic_energy_and_motion": "Ga 49%, Te 32%, S 19%"}, {"frequency_cm-1": 188, "symmetry": "A″", "area_percent_of_strongest": 1, "kinetic_energy_and_motion": "Te 52%, Ga 41%"}, {"frequency_cm-1": 205, "symmetry": "A′", "area_percent_of_strongest": "<1", "kinetic_energy_and_motion": "Ga 58%, Te 37%"}, {"frequency_cm-1": 212, "symmetry": "A″", "area_percent_of_strongest": "<1", "kinetic_energy_and_motion": "Ga 75%, Te 24%"}, {"frequency_cm-1": 230, "symmetry": "A′", "area_percent_of_strongest": 17, "kinetic_energy_and_motion": "S 81%"}, {"frequency_cm-1": 231, "symmetry": "A″", "area_percent_of_strongest": 9, "kinetic_energy_and_motion": "S 93%"}, {"frequency_cm-1": 291, "symmetry": "A′", "area_percent_of_strongest": 20, "kinetic_energy_and_motion": "S 73%, Ga 26%; stretches Ga–S"}, {"frequency_cm-1": 312, "symmetry": "A″", "area_percent_of_strongest": 2, "kinetic_energy_and_motion": "S 73%, Ga 26%; stretches Ga–S"}, {"frequency_cm-1": 331, "symmetry": "A″", "area_percent_of_strongest": 4, "kinetic_energy_and_motion": "S 89%; stretches Ga–S"}, {"frequency_cm-1": 335, "symmetry": "A′", "area_percent_of_strongest": 1, "kinetic_energy_and_motion": "S 78%, Ga 21%; stretches Ga–S"}], "optical_modes_by_where_symmetry_allows_them": {"Raman and infrared": "10A′ + 11A″"}, "mean_electronic_permittivity": 8.08}, "ground_state": {"method": "r²SCAN+rVV10", "program": "dft", "energy_above_hull_meV_per_atom": 27, "magnetic_order": "none"}, "notes_on_the_results": {"notes": ["Its lines under 50 cm⁻¹ aren't counted among the strongest, in the shares or in the efficiencies. They lie close to the laser's own line, and their areas go nearly as the inverse square of an unsure frequency. As calculated, and in percent of the strongest line above 50 cm⁻¹, those areas are 15 at 30 and under 1 at 33 cm⁻¹.", "In the vibration at 184 cm⁻¹, with the largest move of an atom taken as 0.1 Å, the first-order changes of length include +0.05 to +0.07 Å for Ag–S (2.53 to 2.54 Å long), −0.10 to −0.09 Å for Ga–Te (2.60 to 2.61 Å long) and +0.03 to +0.04 Å for Ag–Te (2.78 to 2.81 Å long).", "With a least direct gap of only 1.09 eV in r²SCAN+rVV10, the Raman strengths are rough, and in our test a gap of 1.2 eV gave ZnO the wrong strongest line. They grow fast as a gap narrows, so any error in the gap shows in them, and a laser of 2.33 eV that is near the real gap, or above it, gives other strengths, by resonance.", "Polar modes are given at their transverse frequencies, with only the Raman area that is scattered within about 15 cm⁻¹ of those. Their longitudinal and oblique waves scatter at other frequencies, up to 363 cm⁻¹, and are left out of the lines, the total and the shares.", "A separate calculation of its harmonic spectrum, by frozen waves, found no imaginary mode at its own wavevectors."]}, "run_times": {"this_property": ["r²SCAN+rVV10 finite-difference Γ-point phonons with their ground state (8 atoms, 5×5×5 k-mesh): 1.8 min on 16 vCPUs (AMD EPYC).", "r²SCAN DFPT permittivity and Born charges with their ground state (8 atoms, 5×5×5 k-mesh, 648-point k-mesh for the density and further k-points of its own for the field's response): 2.4 min on 16 vCPUs (AMD EPYC).", "r²SCAN DFPT Raman tensors and χ⁽²⁾ with their ground state (8 atoms, 4×4×4 k-mesh, 900-point k-mesh for the density and further k-points of its own for the field's response): 23 min on 16 vCPUs (AMD EPYC).", "Together these used 7.2 vCPU-hours."]}}